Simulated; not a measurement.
{"formula": "Fe9O10", "space_group": "P-1", "property": "surface energy and band edges", "of": {"face": "(1 0 -3)", "termination": "Fe9O10, with Fe9O10 at 2.15 Å beneath it as cut"}, "method": {"name": "r²SCAN+U (U = 2.5 eV on Fe) on a slab", "program": "dft"}, "notes": ["The cut breaks 19.5 Fe–O (2.02 to 2.26 Å) bonds per nm², for the two new faces together.", "In the slab's middle, the orbitals that have a U started from the crystal's own filling. Near its faces they went on from a thinner slab's, which had started from that too. The free atoms were slightly shaken. The outer ions' other fillings weren't searched, and one may lie lower.", "The slab is bare and stoichiometric. A learned potential (PET-OMat) chose its cut and starting positions, from which r²SCAN+U relaxed it, with its middle held.", "The remaining notes are on the crystal's structure and ground state.", "In our tests on oxides, the gap in r²SCAN with a U missed measured ones by 0.5 eV on average, and was about as often too wide as too narrow.", "r²SCAN+U can choose the wrong magnetic order, or give one to a crystal that really has none."], "caution": "Some of these results are doubtful; see the notes after them.", "structure": {"cell": {"a": 5.263, "b": 6.1, "c": 6.821, "alpha": 103.55, "beta": 97.33, "gamma": 107.57}, "sites": [["Fe", "1a", 0, 0, 0], ["Fe", "2i", 0.1928, 0.8909, 0.3869], ["Fe", "2i", 0.2004, 0.4022, 0.3845], ["Fe", "2i", 0.3705, 0.7906, 0.8011], ["Fe", "2i", 0.4134, 0.3057, 0.8039], ["O", "2i", 0.1101, 0.9481, 0.7036], ["O", "2i", 0.1197, 0.4406, 0.6797], ["O", "2i", 0.3197, 0.329, 0.1122], ["O", "2i", 0.3304, 0.8656, 0.0975], ["O", "2i", 0.4992, 0.2341, 0.4827]], "relaxed_in": "r²SCAN+U (U = 2.5 eV on Fe)", "starting_structure": "a calculated one from the Materials Project", "slab": {"atoms": 152, "thickness_A": 17.2, "surface_cell": {"a": 6.1, "b": 15.1, "gamma": 91.0}}}, "values": {"surface_energy_J_per_m2": null, "ionisation_energy_eV": null, "electron_affinity_eV": null}, "ground_state": {"method": "r²SCAN+U", "program": "dft", "energy_above_hull_meV_per_atom": 42, "magnetic_order": "ferrimagnetic"}, "notes_on_the_results": {"notes": ["The slab, or the cell that it's set against, may not have kept the crystal's state of spins and orbitals. So its figures are unreliable, and none is given as a value.", "The remaining notes are on the crystal's structure and ground state.", "The lowest calculated mixture of competing phases rests on the fitted energy of Fe, with which that metal's compounds are usually off by 0.1 eV for each of its atoms, and seldom by over 0.3. Alloys and other metal-rich compounds of Fe are left out in r²SCAN+U, and one of them might lower the mixture."], "on_the_method": {"known_error": "None applies, since it gives no value."}}, "run_times": {"this_property": ["The learned potential PET-OMat, first guess at the structure, which DFT may not use (19 atoms): 7 s on 4 vCPUs (Intel Xeon).", "The learned potential PET-OMat, screening and relaxations of candidate slabs, 4 runs: from 49 s (at most 96 atoms, 1 face) to 4.6 min (at most 96 atoms, 18 faces) on 16 vCPUs (AMD EPYC), summing to 10 min.", "r²SCAN+U relaxation in a fixed cell, 3 runs (spin-polarised): from 65 s (19 atoms, 96 k-points, 6 steps) to 17 min (152 atoms, 6 k-points, cell with vacuum, 7 steps) on 16 vCPUs (AMD EPYC), summing to 32 min.", "r²SCAN+U single point, 3 runs (spin-polarised): from 20 s (19 atoms, 96 k-points) to 6.5 min (152 atoms, 8 k-points, cell with vacuum) on 16 vCPUs (AMD EPYC), summing to 10 min.", "r²SCAN+U single point with band energies (152 atoms, 8 k-points, bands at 17 k-points, spin-polarised, cell with vacuum): 15 min on 16 vCPUs (AMD EPYC).", "r²SCAN+U single point with band energies (19 atoms, 36 k-points, bands at 1 k-point, spin-polarised): 21 s on 4 vCPUs (AMD EPYC).", "r²SCAN+U relaxation in a fixed cell, with its SCF unconverged, 3 runs (95 atoms, 6 k-points, spin-polarised, cell with vacuum): 44 to 74 min each on 16 vCPUs (AMD EPYC), summing to 2.8 h.", "r²SCAN+U relaxation in a fixed cell, with its SCF unconverged (95 atoms, 6 k-points, spin-polarised, cell with vacuum): 88 min on 32 vCPUs (AMD EPYC).", "r²SCAN+U relaxation in a fixed cell, unfinished (95 atoms, 6 k-points, spin-polarised, cell with vacuum): 5.0 h on 32 vCPUs (AMD EPYC).", "HSE06 single point with band energies (19 atoms, 36 k-points, bands at 5 k-points, spin-polarised): 94 s on 16 vCPUs (AMD EPYC).", "Together these used 270 vCPU-hours.", "These runs were for 3 cuts of its faces together."]}}